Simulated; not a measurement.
{"material": "amorphous Si₆₂B₂₈Al₁₀ oxynitride with 62% N", "nominal_atomic_percent": {"Al": 4.2, "B": 11.76, "N": 35.97, "O": 22.04, "Si": 26.03}, "how_its_cells_were_made": "The learned potential PET-MAD-S 1.6 cooled 6 melts of about 100 atoms (starting temperature 3800 to 4300 K) at 100 to 120 K/ps, with its pressure corrected to DFT's, to 45% of their starting temperature, and then to 300 K in a few ps. VASP, in r²SCAN+rVV10 without spin, then relaxed each glass's atoms and volume at 0 K. Springs kept the hot anions from pairing. So fast a quench leaves more disorder than a real glass has, and the composition may really crystallise or unmix.", "cell": "Number 3 of 6. One cell's values scatter about the glass's.", "atoms_in_the_cell": {"Al": 5, "B": 11, "N": 36, "O": 22, "Si": 26}, "structure": {"method": "A learned potential's quench, last relaxed in r²SCAN+rVV10 by our DFT code.", "cubic_cell_side_angstrom": 10.44, "positions_angstrom": {"Al": [[2.76, 7.27, 7.74], [9.11, 2.41, 1.69], [9.61, 9.89, 0.48], [10.02, 0.54, 3.21], [3.24, 7.06, 0.47]], "B": [[4.19, 9.38, 0.13], [0.73, 1.15, 0.25], [9.09, 2.14, 4.63], [10.09, 7.26, 1.19], [7.24, 0.92, 3.78], [4.96, 0.79, 3.69], [6.46, 7.65, 3.9], [3.14, 1.5, 7.22], [5.69, 3.49, 8.06], [4.17, 6.96, 3.23], [1.42, 2.3, 8.68]], "N": [[10.31, 7.42, 5.11], [2.32, 1.11, 6.13], [3.77, 6.81, 4.64], [4.95, 6.63, 10.3], [0.41, 2.43, 7.61], [1.5, 4.97, 3.72], [1.06, 2.43, 10.12], [1.91, 6.11, 6.53], [0.08, 10.01, 6.66], [1.95, 7.33, 9.49], [5.53, 7.28, 2.85], [10.37, 1.59, 4.79], [10.37, 7.48, 7.84], [8.27, 2.88, 5.57], [7.29, 6.48, 8.54], [3.26, 6.54, 2.21], [0.55, 4.78, 9.16], [9.7, 5.17, 6.8], [7.87, 1.29, 8.04], [10.38, 1.06, 1.49], [9.95, 6.63, 2.47], [8.42, 1.71, 3.34], [8.58, 9.14, 9.19], [6.22, 9.6, 7.62], [6.17, 0.56, 2.86], [8.38, 3.9, 8.38], [0.81, 10.41, 9.85], [5.46, 9.14, 0.82], [3.57, 9.05, 6.52], [7.07, 0.54, 5.29], [9.62, 6.67, 10.35], [3.02, 8.95, 0.77], [0.25, 8.53, 1.07], [4.57, 7.08, 7.54], [6.02, 8.22, 5.18], [9.64, 9.37, 3.81]], "O": [[4.74, 2.03, 4.21], [4.08, 9.83, 9.25], [10.21, 3.97, 1.67], [8.96, 4.66, 3.89], [6.24, 4.17, 4.03], [3.9, 3.95, 2.69], [5.19, 4.74, 8.11], [7.24, 5.36, 6.04], [4.09, 10.27, 4.12], [2.73, 2.14, 8.37], [8.13, 9.93, 1.44], [8.34, 8.72, 6.53], [4.41, 1.0, 7.25], [6.05, 2.92, 9.25], [1.72, 9.46, 4.57], [2.06, 4.74, 0.92], [7.38, 7.36, 0.74], [6.64, 0.54, 10.16], [8.27, 2.55, 0.24], [7.78, 7.41, 3.72], [6.02, 2.9, 6.84], [3.69, 4.25, 5.24]], "Si": [[7.65, 2.61, 9.22], [6.58, 10.31, 1.27], [0.24, 6.49, 6.44], [6.94, 9.38, 6.05], [0.42, 6.53, 9.21], [10.3, 5.09, 3.05], [5.5, 6.24, 8.7], [2.64, 5.54, 5.09], [4.56, 9.9, 7.74], [8.06, 5.33, 7.46], [10.05, 3.93, 7.93], [0.6, 1.24, 6.33], [0.82, 3.99, 0.22], [7.65, 4.31, 4.86], [4.68, 3.63, 4.09], [1.51, 9.0, 0.05], [7.25, 10.32, 8.8], [9.35, 7.71, 3.69], [9.53, 8.96, 7.64], [8.17, 7.35, 9.76], [2.96, 10.16, 5.3], [2.69, 4.99, 2.41], [5.82, 7.49, 1.11], [0.23, 9.11, 5.14], [4.59, 7.66, 5.92], [7.26, 1.85, 6.49]]}}, "density": {"method": "The volume that VASP's r²SCAN+rVV10 gave after the learned potential's quench.", "known_error": "It was 4% from the measured density (root mean square) in 45 oxide glasses and dense films.", "g_per_cm3": 2.69}, "thermal_conductivity": {"method": "Calculated by the harmonic theory of Allen and Feldman, in r²SCAN+rVV10 without spin, by our plane-wave PAW DFT code. That relaxed the cell's atoms again at its volume, to 0.003 eV/Å, and found its force constants by perturbation theory, at 500 eV and Γ. They were interpolated to 4×4×4 wavevectors, with the long-ranged forces of the Born charges. A mode's diffusivity sums its couplings to the others by the heat flux, and we gave that sum's delta function a Gaussian's standard deviation of 1.9 meV, which is four spacings of the lower half of the modes. The modes have Bose–Einstein statistics, and the structure is frozen at every temperature. Anharmonicity, the long free paths of sound waves, any electrons' heat and a film's interfaces are left out.", "known_error": "It usually reads low, and it failed its check on films. For about 55 bulk oxide glasses at room temperature, it gave a median 0.8 of the measured value, and 0.65 to 1.1 for eight in ten. About a quarter of those were measured as diffusivities, which we multiplied by our own heat capacities. For 19 oxide and nitride films the median was 0.8 too, but that range was 0.5 to 1.6, and it predicted the changes between one laboratory's films no better than assuming none. In–Zn and In–Ga–Zn oxides read 0.45 to 0.75, and no oxide of Hf or Zr could be checked. Other temperatures are nearly unchecked, and the cold values can be much lower still, as Si₃N₄'s was at 100 K.", "cautions": ["Some of these results are doubtful; see the notes after them."], "at_300_k_w_per_m_k": 1.14, "along_x_y_and_z_at_300_k_w_per_m_k": [1.22, 0.998, 1.21], "by_temperature_w_per_m_k": {"100 K": 0.438, "150 K": 0.689, "200 K": 0.884, "250 K": 1.03, "300 K": 1.14, "400 K": 1.29, "500 K": 1.39, "600 K": 1.45}, "notes_on_the_results": {"cautions": ["In this cell, halving or doubling the Gaussian changes the value at 100 K by 10%."]}}, "dielectric_response": {"method": "Perturbation theory in r²SCAN+rVV10 by our DFT code, on a shifted 2×2×2 mesh, with the ions' part from the harmonic modes at Γ. One soft mode can dominate that part in a cell.", "known_error": "These weren't themselves checked against measurements. In 356 oxide cells both constants were a median 2% above those of a method in VASP, whose static constant erred by about 25% against measured oxides. That one was 1.6 to 1.8 times too high for five of nine films with much La or Zr, and only 0.4 to 0.6 of the four highest measured constants, those of Nb₂O₅, SrTa₂O₆, LaLuO₃ and a bismuth borate.", "electronic_dielectric_constant": 3.3, "static_dielectric_constant": 6.54, "mean_born_charges_e": {"Al": 2.66, "B": 2.17, "N": -2.24, "O": -1.87, "Si": 3.26}}, "run_times": ["r²SCAN+rVV10 relaxation, perturbation theory with a field and Allen–Feldman sums in our DFT code (100 atoms): 316 s on 16 vCPUs (AMD EPYC)."]}